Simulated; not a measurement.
{"series": "Films of W(110) between two crystals of Ir(111)", "what_changes": "the film's thickness", "about": "These values are gathered from the members' own records, and the series may have further members that aren't given here. A pair of members is compared in the methods that have both. The methods disagree on it if two put it in opposite orders, each by more than any stated margin, and it's otherwise too close to tell if one is within that margin. Signs are counted likewise. A percentage is null where the mean size is within the margin. Agreement between methods doesn't show that they're right.", "quantities": [{"quantity": "the specific resistance at 300 K, in fΩ m²", "methods_and_checks": ["Landauer transmission at zero bias between perfect leads, by plane-wave DFT, with every method on one structure. The value is 1/G − (1/G₁ + 1/G₂)/2, where G₁ and G₂ are the ballistic conductances of the two leads alone. This method missed its lab check. On sharp joins of 27 pairs of elemental metals, the main method differed from the resistances measured in cold, mostly sputtered multilayers by a factor of 1.8 on average, with 16 too high, and several off by over threefold. A magnet counted by a quarter of the sum of its two spins' resistances. Without the 4 pairs that mix most in those samples the mean factor was 1.6. Where two pairs' measurements differ by over 75%, it ordered them rightly 83% of the time. Through a layer of h-BN it was many orders of magnitude under the one measurement, whose transferred sheet may not have been in clean contact. We found no usable measurement for a conducting liner, a residue or a compound's join."], "members": [{"member": "1 atomic plane of W(110)", "note": "15:14:15 cells of Ir:W:Ir, with their closest rows 11° apart and strains of up to 1.8%. The W is partly rebuilt, with its atoms 0.9 Å from its crystal's sites on average, and up to 1.2 Å.", "r²SCAN": 1.02, "PBEsol": 0.939, "LAK": 1.14, "PBEsol+SOC": 1.02}, {"member": "2 atomic planes of W(110)", "note": "15:14:15 cells of Ir:W:Ir, with their closest rows 11° apart and strains of up to 1.8%.", "r²SCAN": 1.46, "PBEsol": 1.36, "LAK": 1.57, "PBEsol+SOC": 1.52}, {"member": "4 atomic planes of W(110)", "note": "15:14:15 cells of Ir:W:Ir, with their closest rows 11° apart and strains of up to 1.8%. Other forms, in r²SCAN: 2.06 (0.02 J/m² higher).", "r²SCAN": 2.1, "PBEsol": 1.95, "LAK": 2.24, "PBEsol+SOC": 2.28}, {"member": "7 atomic planes of W(110)", "note": "15:14:15 cells of Ir:W:Ir, with their closest rows 11° apart and strains of up to 1.8%.", "r²SCAN": 2.47, "PBEsol": 2.25, "LAK": 2.7, "PBEsol+SOC": 2.67}], "agreement": {"margin": 0.02, "all methods": {"on_each_member's_sign": {"agree": 4, "disagree": 0}, "on_each_pair's_order": {"agree": 6, "disagree": 0}}, "PBEsol against r²SCAN": {"on_each_member's_sign": {"agree": 4, "disagree": 0}, "on_each_pair's_order": {"agree": 6, "disagree": 0}, "mean_difference": -0.138, "mean_absolute_difference_as_percent_of_the_mean_size": 7.8, "mean_absolute_difference_in_changes_between_members_as_percent_of_their_mean_size": 9.4}, "LAK against r²SCAN": {"on_each_member's_sign": {"agree": 4, "disagree": 0}, "on_each_pair's_order": {"agree": 6, "disagree": 0}, "mean_difference": 0.15, "mean_absolute_difference_as_percent_of_the_mean_size": 8.5, "mean_absolute_difference_in_changes_between_members_as_percent_of_their_mean_size": 7.6}, "PBEsol+SOC against r²SCAN": {"on_each_member's_sign": {"agree": 4, "disagree": 0}, "on_each_pair's_order": {"agree": 6, "disagree": 0}, "mean_difference": 0.11, "mean_absolute_difference_as_percent_of_the_mean_size": 6.2, "mean_absolute_difference_in_changes_between_members_as_percent_of_their_mean_size": 14.4}}}, {"quantity": "the work of adhesion (the least, where several interfaces were parted), in J/m²", "methods_and_checks": ["Plane-wave DFT, at 0 K, with the other methods as single points. Works of adhesion missed our lab check, on 12 similar pairs, nearly all with Cu. Clean cells at 0 K differed from the measurements, most of which were made hot, by 99% of their size on average (10 too high)."], "members": [{"member": "1 atomic plane of W(110)", "note": "15:14:15 cells of Ir:W:Ir, with their closest rows 11° apart and strains of up to 1.8%. The W is partly rebuilt, with its atoms 0.9 Å from its crystal's sites on average, and up to 1.2 Å.", "r²SCAN": 6.82, "PBEsol": 7.05, "RPBE": 5.93}, {"member": "2 atomic planes of W(110)", "note": "15:14:15 cells of Ir:W:Ir, with their closest rows 11° apart and strains of up to 1.8%.", "r²SCAN": 5.51, "PBEsol": 5.73, "RPBE": 4.72}, {"member": "4 atomic planes of W(110)", "note": "15:14:15 cells of Ir:W:Ir, with their closest rows 11° apart and strains of up to 1.8%.", "r²SCAN": 5.5, "PBEsol": 5.69, "RPBE": 4.71}, {"member": "7 atomic planes of W(110)", "note": "15:14:15 cells of Ir:W:Ir, with their closest rows 11° apart and strains of up to 1.8%.", "r²SCAN": 5.5, "PBEsol": 5.7, "RPBE": 4.71}], "agreement": {"margin": 0.05, "all methods": {"on_each_member's_sign": {"agree": 4, "disagree": 0}, "on_each_pair's_order": {"agree": 3, "disagree": 0, "too_close_to_tell": 3}}, "PBEsol against r²SCAN": {"on_each_member's_sign": {"agree": 4, "disagree": 0}, "on_each_pair's_order": {"agree": 3, "disagree": 0, "too_close_to_tell": 3}, "mean_difference": 0.21, "mean_absolute_difference_as_percent_of_the_mean_size": 3.6, "mean_absolute_difference_in_changes_between_members_as_percent_of_their_mean_size": 3.5}, "RPBE against r²SCAN": {"on_each_member's_sign": {"agree": 4, "disagree": 0}, "on_each_pair's_order": {"agree": 3, "disagree": 0, "too_close_to_tell": 3}, "mean_difference": -0.815, "mean_absolute_difference_as_percent_of_the_mean_size": 14.0, "mean_absolute_difference_in_changes_between_members_as_percent_of_their_mean_size": 7.6}}}]}